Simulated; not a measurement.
{"formula": "Mg3Ir", "space_group": "P6_3/mmc", "property": "vacancy", "of": {"defect": "Mg vacancy", "site": ["Mg", "4f", "1/3", "2/3", 0.5779], "charge": 0}, "method": {"name": "r²SCAN supercell, relaxed in a fixed cell", "program": "dft", "known_error": "In 25 pure metals the vacancy's energy was 0.3 eV from the measured one on average and up to 1.1 eV off; no alloy or metallic compound was checked, and of magnetic compounds only two oxides, whose O vacancies were 0.3 and 0.9 eV too high."}, "notes": ["It is in a supercell of 56 atoms that repeats every 9.4 Å.", "In the compound the chemical potential of Mg is at most its element's, and wherever it is lower, the vacancy costs less by as much.", "An element's sites are numbered in the order in which the structure lists them.", "The values leave out spin–orbit coupling.", "The remaining notes are on the crystal's structure and ground state.", "A real form can lie above another if it is made at high pressure or temperature. DFT can also misrank two forms, as r²SCAN puts rutile above anatase, and hcp Co above bcc."], "caution": "The crystal's structure or ground state is in some doubt; see the notes after the results.", "structure": {"cell": {"a": 4.551, "c": 8.207}, "sites": [["Mg", "2b", 0, 0, 0.25], ["Mg", "4f", "1/3", "2/3", 0.5779], ["Ir", "2c", "1/3", "2/3", 0.25]], "relaxed_in": "r²SCAN", "starting_structure": "a calculated one from the Materials Project"}, "values": {"formation_energy_with_its_atom_put_in_its_element_eV": 1.05, "the_same_with_no_atom_moved_eV": 2.11, "element_as": "hcp Mg (space group P6_3/mmc)", "change_of_net_moment_muB": 0.0}, "ground_state": {"method": "r²SCAN", "program": "dft", "energy_above_hull_meV_per_atom": 16, "magnetic_order": "none"}, "notes_on_the_results": {"notes": ["Of the sites that DFT relaxed, the cheapest is Mg2.", "Relaxing moves the nearest atoms: 4 Ir by 0.14 Å outwards on average; 7 Mg by 0.07 to 0.69 Å inwards. The distances that shorten by 0.4 Å or more, to under 3.6 Å, are 8 Mg–Mg from 3.76 to 3.30 Å, 3 Mg–Mg from 3.76 to 3.36 Å and 2 Mg–Mg from 4.55 to 3.46 Å.", "A learned potential (PET-OMat) gave DFT its first guesses. It finds the crystal itself ready to distort, which may be its own error, so it didn't look for other minima, and one may be lower. From the undistorted crystal, DFT reached the same energy. Also relaxed: Mg1, 0.59 eV higher (its largest move is Mg's 0.73 Å and its shortest new contact is Mg–Mg at 3.26 Å). That comparison is only on the relaxation's coarser k-points.", "The remaining notes are on the crystal's structure and ground state.", "The crystal lies 16 meV per atom above another structure of this formula, one from the Materials Project in space group P6_3cm."]}, "run_times": {"this_property": ["The learned potential PET-OMat, relaxations of a supercell with a vacancy (55 atoms, 2 defect positions): 75 s on 16 vCPUs (AMD EPYC).", "r²SCAN relaxation in a fixed cell, 5 runs (3×3×3 k-mesh): from 82 s (55 atoms, 5 steps) to 2.4 min (55 atoms, 8 steps) on 16 vCPUs (AMD EPYC), summing to 9.9 min.", "r²SCAN single point, 13 runs: from 29 s (8 atoms, 1,050 k-points) to 3.8 min (55 atoms, 150 k-points) on 16 vCPUs (AMD EPYC), summing to 27 min.", "r²SCAN single point (8 atoms, 189 k-points): 19 s on 4 vCPUs (AMD EPYC).", "Together these used 10 vCPU-hours.", "Its runs, timed or not, include those on the perfect crystal, but not any shared ones behind its element's energy."]}}